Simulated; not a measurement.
{"formula": "Sr3Sc2O6", "space_group": "I4/mmm", "property": "Seebeck coefficient against doping and temperature", "of": {"carriers": "holes"}, "method": {"name": "Boltzmann equation at a constant relaxation time, on r²SCAN's bands with spin–orbit coupling", "program": "The DFT code and BoltzTraP2 26.3.1", "known_error": "In our only tests with gaps over 1 eV in r²SCAN, on three oxides and TiCoSb, whose gaps reach 2.2 eV, it fell short of all 14 measured coefficients, typically by a third. Our checks add no k-points between the lines that a note describes, so a value can occasionally be off by several times what they show, above all where many bands cross near an edge, as in a supercell."}, "notes": ["Each mass is that of one parabolic band with as many holes and the same conductivity or Seebeck coefficient.", "While one sign of carrier conducts, the coefficient depends on how the relaxation time changes with energy, and not on its length. The second set of values has scattering in proportion to the density of states, which in doped crystals missed measurements by more, nearly always falling short, and sometimes had the wrong sign.", "Doping only moves the Fermi level in the static crystal's bands, which is crude at 10²¹ per cm³. Phonon drag and polarons are left out, and whether the crystal can be so doped or so heated isn't calculated.", "The remaining notes are on the crystal's structure and ground state.", "The gap in r²SCAN is typically 20 to 30% too narrow, by our tests."], "caution": "Some of these results are doubtful; see the notes after them.", "values": {"net_doping_per_cm3": [1e+18, 1e+19, 1e+20, 1e+21], "seebeck_coefficient_microvolt_per_K": {"300 K": [564, 366, 170, 53], "600 K": [642, 444, 249, 98], "900 K": [701, 503, 308, 142]}, "seebeck_coefficient_with_scattering_by_density_of_states_microvolt_per_K": {"300 K": [557, 358, 159, 1], "600 K": [605, 407, 207, 36], "900 K": [643, 445, 247, 70]}, "seebeck_coefficient_by_axis_microvolt_per_K": {"a": {"300 K": [564, 366, 170, 53], "600 K": [642, 444, 249, 98], "900 K": [701, 503, 308, 142]}, "c": {"300 K": [null, null, null, null], "600 K": [null, null, null, null], "900 K": [null, null, null, null]}}, "conductivity_over_relaxation_time_1e18_per_ohm_m_s": {"300 K": [0.021, 0.21, 2.1, 17], "600 K": [0.019, 0.19, 1.9, 16], "900 K": [0.018, 0.18, 1.7, 15]}, "conductivity_over_relaxation_time_by_axis_1e18_per_ohm_m_s": {"a": {"300 K": [0.031, 0.31, 3.1, 25], "600 K": [0.029, 0.29, 2.9, 24], "900 K": [0.026, 0.26, 2.6, 23]}, "c": {"300 K": [null, null, null, null], "600 K": [null, null, null, null], "900 K": [null, null, null, null]}}, "fermi_level_below_the_valence_band_top_eV": {"300 K": [-0.12, -0.06, 0.02, 0.19], "600 K": [-0.28, -0.16, -0.03, 0.17], "900 K": [-0.46, -0.28, -0.09, 0.15]}, "conductivity_mass_in_electron_masses": {"300 K": [1.3, 1.3, 1.4, 1.7], "600 K": [1.5, 1.5, 1.5, 1.8], "900 K": [1.6, 1.6, 1.6, 1.9]}, "seebeck_mass_in_electron_masses": {"300 K": [1.7, 1.7, 1.6, 1.8], "600 K": [1.6, 1.6, 1.6, 1.7], "900 K": [1.7, 1.7, 1.7, 1.9]}, "highest_power_factor_over_relaxation_time_1e10_W_per_m_K2_s": {"300 K": 6.0, "600 K": 15, "900 K": 30}, "doping_at_that_power_factor_per_cm3": {"300 K": 1e+20, "600 K": 7e+20, "900 K": 1e+21}, "seebeck_coefficient_at_that_power_factor_microvolt_per_K": {"300 K": 167, "600 K": 118, "900 K": 142}, "gap_of_these_bands_eV": 3.03}, "structure": {"cell": {"a": 4.056, "c": 20.066}, "sites": [["Sr", "2a", 0, 0, 0], ["Sr", "4e", 0, 0, 0.1811], ["Sc", "4e", 0, 0, 0.3986], ["O", "4e", 0, 0, 0.3013], ["O", "8g", 0, 0.5, 0.0826]], "relaxed_in": "r²SCAN", "starting_structure": "a calculated one, made by putting other elements into a structure from the Materials Project or the Crystallography Open Database and relaxing it with the learned potential PET-OMat"}, "ground_state": {"method": "r²SCAN", "program": "dft", "energy_above_hull_meV_per_atom": 35, "magnetic_order": "none"}, "notes_on_the_results": {"notes": ["The bands have a gap of 3.03 eV, against a gap of 3.03 eV without spin–orbit coupling.", "Within 0.3 eV of their top, the valence bands have maxima at the zone-boundary point k = (0.5, 0.5, 0) (one valley) and at the zone-boundary point k = (0.5, 0.5, 0.5) (one valley, 0.16 eV lower). Here k is in the reciprocal axes of the conventional cell. Valleys with a barrier of under 15 meV between them count as one. Where two bands cross, the interpolation can make the crossing look like a valley.", "The sums count the calculated bands' states within 1.2 eV of the band edges, with BoltzTraP2's limit on the Fermi function's argument (fd._FD_XMAX) set to 60. For the second set, our script finds the mean squared velocity at each energy in bins of 0.005 meV, on up to eight randomly shifted k-meshes.", "BoltzTraP2 interpolated the bands from 154 k-points that symmetry leaves distinct, and misses further points near the edges by about 1 meV. The crystal's lattice planes lie up to 10.0 Å apart, so each k-point near a band edge was put on a line of 12 across the zone, at right angles to those planes. As a check, the sums were repeated with lines of half as many, and with a Fourier series that is smoother from one line to the next, each time with other random shifts. That changes the given tables of Seebeck coefficients and conductivities by 5% or less, with a coefficient's size taken as at least 86 μV/K and at most 500. Any that it changes by over 5%, or doesn't give, is null, as is an axis's coefficient wherever its conductivity is. So is any mass or power factor that rests on one, or itself changes by over 10%, or whose best doping isn't settled.", "The values without an axis are for grains of all orientations side by side. It can conduct under 5% as well along c as it does at best, so the coefficient there is of little use.", "The highest power factor is sought among the dopings of 10¹⁷ to 10²¹ per cm³ that give the coefficient the carriers' own sign, and leave the Fermi level within 0.5 eV of the gap. At 900 K it is still rising at one of those limits."]}, "run_times": {"this_property": ["r²SCAN+SOC single point with band energies, 2 runs (11 atoms, 64 k-points): 10 s (bands at 30 k-points) and 14 s (bands at 62 k-points) on 16 vCPUs (AMD EPYC).", "r²SCAN+SOC single point with band energies (11 atoms, 64 k-points, bands at 92 k-points): 1.8 min on 4 vCPUs (Intel Xeon).", "BoltzTraP2, band interpolation and Boltzmann transport, 3 runs (11 atoms, 6 bands): from 14 s to 17 s (both of those: 154 irreducible k-points) on 4 vCPUs (AMD EPYC), summing to 45 s.", "BoltzTraP2, band interpolation and search for valleys (11 atoms, 6 bands, 68 irreducible k-points): 3 s on 4 vCPUs (AMD EPYC).", "Together these used 17 vCPU-minutes."]}}